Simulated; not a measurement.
{"formula": "Cs3AsO4", "space_group": "Pnma", "property": "effective masses", "method": {"name": "r²SCAN without spin–orbit coupling or phonons, as the bare bands' conductivity masses, averaged over each edge's carriers at 300 K", "program": "The DFT code and BoltzTraP2 26.3.1", "known_error": "We have no test on bands as narrow as its holes', whose masses depend strongly on the functional, and whose real carriers often hop as small polarons, while in our tests the electrons' masses of 12 semiconductors were 8% off HSE06's."}, "notes": ["A carrier's mass is the harmonic mean over directions.", "The distance to the next band is the least at one k-point, among the states within 0.1 eV of the edge.", "A density-of-states mass gives the effective density of states at 300 K, and can lie under the conductivity mass where a band isn't parabolic.", "The remaining notes are on the crystal's structure and ground state.", "The gap in r²SCAN is typically 20 to 30% too narrow, by our tests."], "values": {"electron_mass_mₑ": 0.45, "electron_masses_by_direction_mₑ": {"along c": 0.45, "along b": 0.45, "along a": 0.46}, "electron_density_of_states_mass_mₑ": 0.45, "effective_density_of_conduction_states_at_300_K_per_cm3": 7.4e+18, "conduction_bottom_at": "Γ", "distance_to_the_next_conduction_band_eV": 0.69, "hole_mass_mₑ": 7.4, "hole_masses_by_direction_mₑ": {"along b": 3.7, "along c": 15, "along a": 16}, "hole_density_of_states_mass_mₑ": 6.4, "effective_density_of_valence_states_at_300_K_per_cm3": 4.1e+20, "valence_top_at": "Γ", "distance_to_the_next_valence_band_eV": 0.0}, "structure": {"cell": {"a": 12.536, "b": 9.062, "c": 6.63}, "sites": [["Cs", "4c", 0.0755, 0.25, 0.1423], ["Cs", "8d", 0.1451, 0.0071, 0.6882], ["As", "4c", 0.3871, 0.25, 0.7738], ["O", "4c", 0.2713, 0.25, 0.909], ["O", "4c", 0.4909, 0.25, 0.9404], ["O", "8d", 0.1069, 0.5953, 0.1291]], "relaxed_in": "r²SCAN", "starting_structure": "a measured one from the Crystallography Open Database"}, "ground_state": {"method": "r²SCAN", "program": "dft", "energy_above_hull_meV_per_atom": 0, "magnetic_order": "none"}, "run_times": {"this_property": ["r²SCAN single point with band energies, 5 runs (32 atoms, 12 k-points): from 15 s (bands at 24 k-points) to 91 s (bands at 320 k-points) on 16 vCPUs (AMD EPYC), summing to 4.6 min.", "BoltzTraP2, band interpolation and Boltzmann transport (32 atoms, 14 bands, 219 irreducible k-points): 5 s on 4 vCPUs (AMD EPYC).", "Together these used 74 vCPU-minutes."]}}